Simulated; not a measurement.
{"formula": "Bi7O5F11", "space_group": "C2", "property": "surface energy and band edges", "of": {"face": "(0 1 0)", "terminations": ["F (out of O3F3), with 2 Bi at 1.55 Å, Bi at 1.68 Å, 4 F at 1.85 Å, O3F (out of O3F3) at 2.71 Å and O2F2 at 3.14 Å beneath it as cut", "2 F (out of O3F3), with 4 Bi at 1.49 Å, 2 F at 1.81 Å, O2F2 at 2.24 Å, O3F2 (out of O3F3) at 2.72 Å and 4 F at 3.53 Å beneath it as cut"]}, "method": {"name": "r²SCAN on a slab", "program": "dft"}, "notes": ["The cut isn't flat, but goes round some atoms.", "The slab's two sides differ, so its energy and stress are their means, and any pair of numbers is in the order of the terminations.", "The slab is bare and stoichiometric. A learned potential (PET-OMat) chose its cut.", "The values leave out spin–orbit coupling.", "The remaining notes are on the crystal's structure and ground state.", "With spin–orbit coupling a gap in r²SCAN is usually too narrow, so it needn't be nearer the real one than the gap without."], "caution": "Some of these results are doubtful; see the notes after them.", "values": {"mean_surface_energy_J_per_m2": null, "ionisation_energy_eV": null, "electron_affinity_eV": null}, "structure": {"cell": {"a": 13.547, "b": 5.536, "c": 9.178, "beta": 95.73}, "sites": [["Bi", "2a", 0, 0, 0], ["Bi", "4c", 0.0693, 0.6078, 0.7119], ["Bi", "4c", 0.1251, 0.0232, 0.4206], ["Bi", "4c", 0.193, 0.5953, 0.1392], ["O", "2b", 0, 0.8096, 0.5], ["O", "4c", 0.0573, 0.8233, 0.2257], ["O", "4c", 0.107, 0.7295, 0.9499], ["F", "2b", 0, 0.3037, 0.5], ["F", "4c", 0.0578, 0.3321, 0.2169], ["F", "4c", 0.1418, 0.972, 0.6918], ["F", "4c", 0.179, 0.2434, 0.981], ["F", "4c", 0.1894, 0.6587, 0.4643], ["F", "4c", 0.2439, 0.9671, 0.2419]], "relaxed_in": "r²SCAN", "starting_structure": "a measured one from the Crystallography Open Database", "slab": {"atoms": 138, "thickness_A": 16.6, "surface_cell": {"a": 9.18, "b": 13.55, "gamma": 84.3}}}, "ground_state": {"method": "r²SCAN", "program": "dft", "energy_above_hull_meV_per_atom": 0, "magnetic_order": "none"}, "notes_on_the_results": {"notes": ["As cut, the slab has an electric field inside, from a polar cut or from charge that passes between its sides, and it wasn't relaxed. Another termination of this face needn't have one. Such a field tilts a slab's levels, and makes its energy depend on its thickness. So its figures are unreliable, and none is given as a value.", "The cut breaks 16.2 Bi–F (2.43 to 2.80 Å) bonds per nm², besides 1.6 Bi–F (2.73 Å) contacts, for the two new faces together.", "The remaining notes are on the crystal's structure and ground state.", "Without spin–orbit coupling, a wide gap in r²SCAN of an oxide of Bi is typically within about 10% of the measured edge of absorption."], "on_the_method": {"known_error": "None applies, since it gives no value."}}, "run_times": {"this_property": ["The learned potential PET-OMat, first guess at the structure, which DFT may not use (23 atoms): 11 s on 4 vCPUs (AMD EPYC).", "The learned potential PET-OMat, screening and relaxations of candidate slabs, 6 runs: from 69 s (at most 128 atoms, 1 face) to 11 min (at most 128 atoms, 18 faces) on 16 vCPUs (AMD EPYC), summing to 21 min.", "r²SCAN single point, 11 runs: from 12 s (23 atoms, 54 k-points) to 7.8 min (92 atoms, 50 k-points, cell with vacuum) on 16 vCPUs (AMD EPYC), summing to 19 min.", "r²SCAN single point, 5 runs: from 23 s (23 atoms, 48 k-points) to 41 s (46 atoms, 6 k-points, cell with vacuum) on 4 vCPUs (AMD EPYC), summing to 2.7 min.", "r²SCAN relaxation in a fixed cell, 2 runs (6 k-points, cell with vacuum): 21 s (46 atoms, 6 steps) and 35 s (69 atoms, 5 steps) on 16 vCPUs (AMD EPYC).", "r²SCAN single point with band energies (69 atoms, 12 k-points, bands at 18 k-points, cell with vacuum): 77 s on 16 vCPUs (AMD EPYC).", "r²SCAN single point with band energies, 2 runs (23 atoms, bands at 1 k-point): 14 s (24 k-points) and 16 s (30 k-points) on 4 vCPUs (AMD EPYC).", "HSE06 single point with band energies (23 atoms, 24 k-points, bands at 5 k-points): 61 s on 16 vCPUs (AMD EPYC).", "HSE06 single point (46 atoms, 6 k-points, cell with vacuum): 84 s on 16 vCPUs (AMD EPYC).", "Together these used 12 vCPU-hours.", "These runs were for 7 cuts of its faces together."]}}